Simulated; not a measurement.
{"formula": "AgCuF5", "space_group": "P-1", "property": "phonon spectrum", "method": {"name": "harmonic phonons by finite displacements in r²SCAN", "program": "Our DFT code for the forces and phonopy 4.13 for the interpolation, with our own scripts for the force constants and sums", "known_error": "In our tests of r²SCAN, 11 of 136 crystals with a measured structure had an imaginary mode, and in 7 crystals whose lowest mode was at 20i to 73i cm⁻¹, VASP's lay within 9 cm⁻¹ of it."}, "notes": ["The force constants are from frozen waves at 8 distinct wavevectors, on a superlattice that is at least 7 Å across.", "The LO–TO splitting is from Born charges and ε∞ found by perturbation theory in our DFT code with PBEsol+U, on the crystal as relaxed in PBEsol+U, with a U of 5 eV on Ag and 7 eV on Cu, so the longitudinal modes and the highest frequency are less sure than the rest.", "The optical frequencies at Γ are without the shift of the longitudinal modes.", "The zone's boundary is listed only where a wave doubles the cell.", "The dispersion's lines are in the reciprocal axes of the conventional cell, and run from Γ up to the wave that doubles the primitive cell. A point with * is interpolated, which is least sure for the lowest branches, and can make a real mode imaginary. At ζ = 0 the longitudinal modes have their shift for that direction. On a superlattice under 10 Å across, a low mode with * can be off by half or more, as one was in our test of HfVGe.", "A negative frequency is an imaginary one.", "Wavevectors q are in the reciprocal axes of the conventional cell.", "The remaining notes are on the crystal's structure and ground state.", "r²SCAN can choose the wrong magnetic order, or give one to a crystal that really has none."], "caution": "Some of these results are doubtful; see the notes after them.", "values": {"has_imaginary_modes": true, "most_imaginary_frequency_cm-1": -25, "most_imaginary_at": "q = (1/2, 1/2, 1/2)", "highest_frequency_cm-1": 612, "optical_frequencies_at_gamma_cm-1": [109, 111, 151, 154, 171, 196, 207, 231, 239, 249, 266, 319, 358, 402, 453, 474, 551, 558], "highest_longitudinal_frequency_at_gamma_cm-1": 612, "frequencies_at_zone_boundary_cm-1": {"q = (1/2, 1/2, 1/2)": [-25, 89, 103, 107, 111, 141, 156, 186, 192, 212, 237, 239, 293, 332, 345, 373, 381, 434, 491, 525, 554], "q = (1/2, 0, 0)": [21, 62, 70, 88, 110, 133, 171, 191, 208, 220, 226, 254, 297, 323, 338, 379, 382, 435, 491, 521, 555], "q = (1/2, 0, 1/2)": [38, 51, 91, 110, 120, 151, 179, 182, 207, 215, 242, 248, 287, 298, 330, 361, 443, 447, 482, 527, 550], "q = (1/2, 1/2, 0)": [40, 54, 110, 113, 129, 148, 161, 183, 197, 220, 235, 262, 279, 303, 332, 358, 443, 444, 482, 528, 550], "q = (0, 1/2, 0)": [61, 74, 97, 104, 129, 140, 170, 175, 183, 192, 203, 253, 268, 283, 310, 311, 441, 469, 524, 536, 552], "q = (0, 0, 1/2)": [66, 69, 79, 110, 124, 140, 170, 180, 193, 199, 211, 242, 251, 296, 309, 312, 441, 471, 526, 536, 552], "q = (0, 1/2, 1/2)": [69, 76, 83, 90, 120, 142, 155, 162, 194, 203, 211, 217, 255, 263, 352, 367, 406, 462, 473, 552, 555]}, "dispersion_cm-1": {"(ζ, 0, 0)": {"ζ = 0": [0, 0, 0, 111, 122, 151, 154, 172, 196, 213, 231, 239, 252, 266, 320, 379, 402, 453, 474, 558, 601], "ζ = 1/8*": [16, 29, 60, 110, 123, 137, 156, 178, 200, 218, 228, 241, 253, 272, 321, 378, 399, 451, 478, 558, 592], "ζ = 1/4*": [30, 53, 87, 100, 109, 134, 163, 184, 210, 216, 228, 249, 268, 285, 322, 374, 394, 446, 484, 557, 567], "ζ = 3/8*": [33, 65, 71, 90, 110, 135, 168, 189, 210, 218, 226, 253, 292, 315, 324, 373, 388, 440, 489, 537, 556], "ζ = 1/2": [21, 62, 70, 88, 110, 133, 171, 191, 208, 220, 226, 254, 297, 323, 338, 379, 382, 435, 491, 521, 555]}, "(0, ζ, 0)": {"ζ = 0": [0, 0, 0, 111, 114, 151, 155, 172, 196, 211, 234, 239, 258, 266, 320, 358, 402, 453, 490, 552, 593], "ζ = 1/8*": [18, 30, 34, 108, 119, 150, 157, 171, 195, 208, 230, 244, 257, 270, 315, 352, 408, 460, 488, 552, 589], "ζ = 1/4*": [36, 58, 66, 97, 131, 149, 156, 170, 191, 201, 221, 250, 258, 280, 304, 339, 421, 479, 482, 552, 575], "ζ = 3/8*": [51, 80, 86, 94, 131, 148, 160, 173, 186, 196, 209, 252, 263, 287, 299, 325, 434, 474, 504, 552, 555], "ζ = 1/2": [61, 74, 97, 104, 129, 140, 170, 175, 183, 192, 203, 253, 268, 283, 310, 311, 441, 469, 524, 536, 552]}, "(0, 0, ζ)": {"ζ = 0": [0, 0, 0, 111, 111, 151, 155, 172, 196, 208, 239, 240, 253, 266, 323, 359, 402, 453, 492, 551, 587], "ζ = 1/8*": [18, 26, 34, 108, 115, 149, 159, 171, 196, 205, 237, 240, 254, 268, 319, 352, 409, 460, 490, 551, 583], "ζ = 1/4*": [37, 48, 66, 101, 122, 149, 165, 169, 197, 200, 229, 240, 254, 276, 312, 339, 423, 476, 486, 552, 572], "ζ = 3/8*": [55, 64, 86, 97, 125, 146, 169, 174, 195, 199, 218, 241, 252, 288, 308, 324, 435, 474, 505, 551, 555], "ζ = 1/2": [66, 69, 79, 110, 124, 140, 170, 180, 193, 199, 211, 242, 251, 296, 309, 312, 441, 471, 526, 536, 552]}}, "density_of_states": {"bin_width_cm-1": 40, "percent_of_modes": [1, 8, 10, 11, 11, 13, 7, 8, 6, 2, 4, 6, 4, 7, 2, 0], "percent_imaginary": 0.1}, "mean_frequency_cm-1": null, "zero_point_energy_meV_per_atom": null, "vibrational_entropy_J_per_K_mol_atoms": null, "isochoric_heat_capacity_J_per_K_mol_atoms": null}, "structure": {"cell": {"a": 3.766, "b": 5.315, "c": 5.154, "alpha": 93.9, "beta": 108.16, "gamma": 106.84}, "sites": [["Ag", "1a", 0, 0, 0], ["Cu", "1g", 0, 0.5, 0.5], ["F", "1h", 0.5, 0.5, 0.5], ["F", "2i", 0.0571, 0.3182, 0.8036], ["F", "2i", 0.2409, 0.8298, 0.7485]], "relaxed_in": "r²SCAN", "starting_structure": "a calculated one, made by putting other elements into a structure from the Materials Project or the Crystallography Open Database and relaxing it with the learned potential PET-OMat"}, "ground_state": {"method": "r²SCAN", "program": "our DFT code", "energy_above_hull_meV_per_atom": 0, "magnetic_order": "antiferromagnetic"}, "notes_on_the_results": {"notes": ["There are imaginary modes at 1 of the 8 wavevectors that were calculated. The lowest calculated mode is 25i cm⁻¹ at q = (1/2, 1/2, 1/2). It has 100% of its kinetic energy on F. F moves furthest. So the crystal would probably distort at 0 K, unless zero-point motion prevents it. Heat can make such a structure stable, which harmonic phonons can't show.", "The sums over the modes don't count as values, since they need every mode to be real. With every imaginary mode, which is 0.1% of all, taken as a real one of the same size, the sums over the zone give a mean frequency of 262 cm⁻¹, a zero-point energy of 48.7 meV per atom, and at 298 K an entropy of 26.3 and a heat capacity of 21.3 J/(K·mol of atoms).", "The forces are those of its calculated antiferromagnetic order at 0 K.", "The remaining notes are on the crystal's structure and ground state.", "Without a U, the gap in r²SCAN of a compound with moments on an open d shell can be several times too narrow."]}, "run_times": {"this_property": ["Our DFT code, r²SCAN single point, 118 runs (spin-polarised): from 15 s (14 atoms, 360 k-points) to 2.5 min (28 atoms, 180 k-points) on 16 vCPUs, summing to 2.4 h.", "Our DFT code, PBEsol+U single point, 4 runs (14 atoms, spin-polarised): from 11 s (36 k-points, light settings) to 34 s (60 k-points) on 4 vCPUs (Intel Xeon), summing to 80 s.", "Our DFT code, PBEsol+U single point (14 atoms, 240 k-points, spin-polarised): 28 s on 16 vCPUs (Intel Xeon).", "Our DFT code, PBEsol+U search for the lowest filling of the orbitals, 2 runs (14 atoms, 18 k-points, spin-polarised, light settings): 8 to 33 s each on 4 vCPUs (Intel Xeon).", "Our DFT code, PBEsol+U relaxation, 3 runs (14 atoms, 120 k-points, spin-polarised): from 40 s (2 steps) to 2.2 min (22 steps) on 16 vCPUs, summing to 3.9 min.", "Our DFT code, PBEsol+U single point with band energies, 2 runs (14 atoms, 240 k-points, spin-polarised): 13 s (bands at 45 k-points) and 42 s (bands at 190 k-points) on 16 vCPUs.", "Our DFT code, PBEsol+U DFPT permittivity and Born charges with their ground state (14 atoms, 144 k-points, further k-points of its own for the field's response, spin-polarised): 72 s on 16 vCPUs (Intel Xeon).", "phonopy, phonon spectrum and thermal properties from given force constants (7 atoms): 3 s on 4 vCPUs (AMD EPYC).", "phonopy, phonon density of states from given force constants (7 atoms): 2 s on 4 vCPUs (AMD EPYC).", "phonopy, phonon dispersion from given force constants (7 atoms): 2 s on 4 vCPUs (AMD EPYC).", "Together these used 40 vCPU-hours."]}}